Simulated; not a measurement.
{"formula": "Ta6Nb5W", "space_group": "Immm", "property": "Bader charges", "method": {"name": "r²SCAN, with Bader's analysis of the density", "program": "our DFT code", "known_error": "In our tests on over 100 crystals, our DFT code's and VASP's mean charges of an element differed by 0.01 e in the median, and by about 0.3 e at most, in perchlorates, where our DFT code's match a calculation with all the electrons."}, "notes": ["Sites are numbered by element in the order of the structure's list, and are given only where an element's atoms differ by 0.05 e or more.", "A Bader charge is not an oxidation state: in a salt it's usually smaller, and in an alloy it also counts how the atoms share the space.", "Our own script averages the atoms' charges, and gives any maximum of the density on a bond between two like atoms of a non-metal or metalloid to those atoms.", "Electrons between the atoms, as in an electride, count as an atom's unless the density has a maximum there.", "The values leave out spin–orbit coupling."], "structure": {"cell": {"a": 4.653, "b": 6.576, "c": 13.975}, "sites": [["Ta", "4g", 0, 0.2558, 0], ["Ta", "8l", 0, 0.247, 0.336], ["Nb", "2b", 0, 0.5, 0.5], ["Nb", "4i", 0, 0, 0.166], ["Nb", "4j", 0.5, 0, 0.3323], ["W", "2c", 0.5, 0.5, 0]], "relaxed_in": "r²SCAN", "starting_structure": "a calculated one from the Alexandria database"}, "values": {"mean_charges_e": {"Ta": 0.05, "Nb": 0.14, "W": -1.01}, "charges_of_unlike_sites_e": {"Ta1": 0.14, "Ta2": 0.01, "Nb1": 0.16, "Nb2": 0.1, "Nb3": 0.16}, "mean_basin_volumes_Å3": {"Ta": 18.0, "Nb": 17.0, "W": 20.7}}, "ground_state": {"method": "r²SCAN", "program": "our DFT code", "energy_above_hull_meV_per_atom": 14, "magnetic_order": "none"}, "run_times": {"this_property": ["Our DFT code, r²SCAN single point with Bader charges (12 atoms, 432 k-points): 21 s on 16 vCPUs (AMD EPYC)."]}}